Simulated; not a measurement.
{"formula": "LaPd4Au", "space_group": "F-43m", "property": "orbital make-up of the electronic states", "method": {"name": "r²SCAN, with Löwdin's projections of the states", "program": "our DFT code", "known_error": "In our tests on 61 crystals, our DFT code and VASP agreed within 0.05 eV on a centre and 1 point on a share nine times in ten, but another choice of orbitals often changes a share by 10 to 60% of itself, and typically moves a centre by 0.1 eV, or by 0.3 for an early metal's d and 0.7 for a metal's p."}, "notes": ["Our DFT code projects the states on free atoms' orbitals, made orthogonal by Löwdin's method, and our own script averages over energy, so counts and shares are approximate.", "A shell's centre is the mean energy of the middle 80% of its filled states, over all its element's atoms, and its marks are the means around their 10% and 90% points. Its count includes its share of the bonds, so a formally empty shell has one too.", "Energies are from the Fermi level, and states are counted down to −12 eV, or −17 for La 5d. A shell may have gaps between its marks, so its centre is a mean and needn't be a level. Weight in a distant band can pull a mark far out, and the centre too.", "Densities of states are of both spins, and are converged to about 5%, except beside narrow peaks and in dips. Those at the Fermi level are averaged over about 0.1 eV, so beside a steep edge they take in its tail.", "The rest of the states lies in shells that aren't named, such as most elements' outer s, or in no orbital, as between the atoms. Most metals' empty p shells aren't projected on, so their neighbours' counts and shares take in part of that weight.", "The d shell of La is wide enough to take in part of the neighbours' states, so its weight in the filled states and at the Fermi level can be too high.", "The f shell of La is empty in the free atom, so its count is mixed in from other states, and its weight in the filled states and at the Fermi level depends much on the projection.", "These states are calculated without spin–orbit coupling, which would split Au 5d."], "values": {"filled_shells": {"La 5d": {"electrons_per_atom": 2.1, "centre_eV": -2.46, "lower_mark_eV": -4.7, "upper_mark_eV": -0.3}, "La 4f": {"electrons_per_atom": 0.2, "centre_eV": -2.15, "lower_mark_eV": -4.2, "upper_mark_eV": -0.4}, "Pd 4d": {"electrons_per_atom": 9.3, "centre_eV": -2.46, "lower_mark_eV": -4.4, "upper_mark_eV": -0.9}, "Au 5d": {"electrons_per_atom": 9.7, "centre_eV": -3.58, "lower_mark_eV": -4.4, "upper_mark_eV": -1.8}}, "states_at_the_fermi_level_per_eV_per_atom": 0.53, "mean_states_per_eV_per_atom_in_ranges_from_the_fermi_level": {"−1.5 to 0 eV": 1.47, "−0.3 to 0 eV": 0.71, "0 to 0.3 eV": 0.51, "0 to 1.5 eV": 0.27}, "shares_at_the_fermi_level_percent": {"Pd 4d": 67, "La 5d": 11, "Au 5d": 2, "La 4f": 1, "the rest": 18}, "states_at_the_fermi_level_per_eV_per_atom_of_its_element": {"La 5d": 0.36, "La 4f": 0.036, "Pd 4d": 0.54, "Au 5d": 0.066}}, "structure": {"cell": {"a": 7.601}, "sites": [["La", "4a", 0, 0, 0], ["Pd", "16e", 0.6244, 0.6244, 0.6244], ["Au", "4c", 0.25, 0.25, 0.25]], "relaxed_in": "r²SCAN", "starting_structure": "a calculated one from the Open Quantum Materials Database"}, "ground_state": {"method": "r²SCAN", "program": "our DFT code", "energy_above_hull_meV_per_atom": 28, "magnetic_order": "none"}, "notes_on_the_results": {"notes": ["Within 1.5 eV of the Fermi level the density of states, per eV and atom and averaged over about 0.1 eV, is highest (2.95) at −1.20 eV. It stays above half of that from −1.83 to −0.98 eV, which reaches beyond those 1.5 eV. Within 1.5 eV of the Fermi level it is lowest (0.13) at +0.85 eV.", "The remaining notes are on the crystal's structure and ground state.", "The crystal lies 28 meV per atom above another structure of this formula, one built by analogy with a form of LaNi₄Pt, in space group Cmmm."]}, "run_times": {"this_property": ["Our DFT code, r²SCAN single point with density of states (6 atoms, 8×8×8 k-mesh, 15×15×15 k-mesh for the density of states): 36 s on 4 vCPUs (Intel Xeon)."]}}